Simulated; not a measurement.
{"material": "NiAs₂ on InGaP₂(110)", "family": "metallic compounds on III–V and II–VI semiconductors", "design": {"semiconductor": "InGaP2", "face": "(110)", "contact": "NiAs2"}, "name": "NiAs₂ on InGaP₂(110)", "semiconductor": "InGaP2", "semiconductor_face": "(110)", "contact": "NiAs2", "contact_structure": "relaxed from COD 9012572", "contact_space_group": "Pnnm", "spin": "none, so any magnetic order is left out", "terminating_element": null, "segregated_element": null, "method": "Periodic cells of alternating semiconductor and contact, each with two interfaces and its own orientation of the contact, which takes the strain. The learned potential PET-MAD chose each cell's endings and arrangement. Our DFT code then relaxed all but the semiconductor's middle in r²SCAN (PAW, 480 eV). A barrier joins r²SCAN's Fermi level to the bulk's HSE06 band edges through the electrostatic potential in that middle, with spin–orbit coupling in the valence edge. It and the interface energy are means of the cell's two interfaces. The interface energy is against the bulk semiconductor and the strained contact, whose strain energy is the learned potential's, at the chemical potentials given, which are in the middle of any range that is left free, and against the pure element for any added atoms. That with no reservoir has each cell at the potentials that favour it least, of those that the two crystals allow with the difference between the two mixed elements held as given. A relaxation has settled once its forces are under 0.12 eV/Å and the next step promises under 0.03 eV, or once they are under 0.35 eV/Å and two steps have gained under 0.03 eV.", "check_against_measurements": {"summary": "This method failed its comparison with measurements on such contacts. Against 47 published barriers of cleanly laid contacts on III–V crystals, nearly all pure metals and two on an antimony-covered face, it was 0.30 eV off (root mean square), and 0.19 eV too low on average. The difference between two contacts on one crystal was 0.22 eV off, which is worse than the 0.17 eV of predicting none, though the difference between two semiconductors under one metal did beat that. These compounds, the ordered alloys and interface energies are unchecked. So these values are this method's, and aren't known to be a real contact's.", "properties": {}}, "notes": ["arsenic's chemical potential is against its layers as r²SCAN relaxed them, which lie much further apart than in grey arsenic", "every interface is clean and at 0 K; the search lets the outer 3 to 4 Å of each crystal mix, which for a reactive metal can take up most or all of the contact, as that may be only 11 Å thick", "the search is short and can miss the lowest arrangement, and the barriers have no image lowering or band bending", "the k-mesh is shifted to leave out the zone's centre, so states at a band's very edge aren't sampled; a negative barrier means that the Fermi level lies in the band, and its size is rough", "VASP supplied the band edges' small steps from the k-mesh to the true extrema, and the spin–orbit shift", "the two mixed elements' chemical potentials differ as the energies of formation of InP and GaP do, or as nearly as the contact allows", "InGaP₂ is an ordered crystal, which stands for the alloy with equal parts"], "electron_barrier_eV": 0.78, "hole_barrier_eV": 0.95, "hse06_band_gap_eV": 1.73, "interface_energy_J_per_m2": 0.84, "interface_energy_with_no_reservoir_J_per_m2": 0.9, "values_are": "means over the cells", "cells_without_a_result": 0, "barrier_standard_error_eV": 0.07, "barrier_standard_error_is": "from the 0.14 eV by which such a contact's cells usually scatter", "chemical_potentials_against_the_elements_eV": {"In": -0.35, "Ga": -0.64, "P": -0.35, "Ni": -0.42, "As": -0.21}, "cells": [{"contact_face": "(101)", "contact_strains_percent": [1.2, -1.0], "area_angstrom2": 68.6, "formula": "As40Ga18In21Ni20P39", "electron_barrier_eV": 0.89, "hole_barrier_eV": 0.85, "interface_energy_J_per_m2": 0.72, "k_mesh": [6, 2, 1], "largest_force_eV_per_angstrom": 0.053, "relaxation_settled": true, "thickest_mixed_layer_angstrom": 0.0, "contact_atoms": 60, "contact_atoms_over_3.6_angstrom_from_the_semiconductors": 36, "structure_from_the_learned_potential": {"lattice_angstrom": [[0.0, 5.714, 0.0], [-12.006, 0.0, 0.0], [-0.782, 2.837, 40.409]], "species": ["As", "As", "As", "As", "As", "As", "As", "As", "Ni", "Ni", "Ni", "Ni", "As", "As", "As", "As", "In", "P", "In", "In", "P", "P", "Ga", "P", "P", "P", "Ga", "Ga", "In", "In", "In", "P", "P", "P", "Ga", "P", "Ga", "P", "Ga", "P", "P", "In", "P", "In", "P", "In", "Ga", "P", "Ga", "P", "Ga", "P", "P", "In", "P", "In", "P", "In", "Ga", "P", "Ga", "P", "Ga", "P", "P", "In", "P", "In", "P", "In", "Ga", "P", "Ga", "P", "Ga", "P", "P", "P", "P", "In", "In", "In", "Ga", "Ga", "P", "P", "P", "Ga", "P", "P", "In", "In", "P", "In", "As", "As", "As", "As", "Ni", "Ni", "Ni", "Ni", "As", "As", "As", "As", "As", "As", "As", "As", "Ni", "Ni", "Ni", "Ni", "As", "As", "As", "As", "As", "As", "As", "As", "Ni", "Ni", "Ni", "Ni", "As", "As", "As", "As", "As", "As", "As", "As", "Ni", "Ni", "Ni", "Ni"], "cartesian_positions_angstrom": [[-6.491, 5.54, -16.943], [-9.471, 1.189, -16.777], [-3.49, 1.19, -16.807], [-0.465, 5.513, -16.63], [-7.192, 2.711, -15.158], [-4.204, 4.035, -15.133], [-10.166, 4.052, -15.004], [-1.159, 2.693, -14.967], [-6.373, 4.843, -14.7], [-9.391, 1.906, -14.511], [-3.375, 1.924, -14.524], [-0.388, 4.827, -14.29], [-5.574, 1.243, -14.057], [-11.535, 1.213, -13.916], [-8.454, 5.542, -13.962], [-2.742, 5.535, -13.83], [-2.061, 2.655, -12.09], [-0.064, 4.265, -12.057], [-10.064, 2.727, -12.023], [-5.96, 2.967, -12.052], [-8.094, 4.408, -11.896], [-3.855, 4.483, -11.911], [-0.017, 5.624, -10.09], [-10.025, 1.248, -10.0], [-5.982, 1.358, -10.026], [-1.974, 1.269, -9.994], [-7.993, 5.763, -9.949], [-3.974, 5.754, -9.929], [-10.015, 2.848, -8.021], [-1.979, 2.863, -8.014], [-6.004, 2.862, -7.994], [-11.996, 4.412, -8.018], [-8.001, 4.406, -7.994], [-4.002, 4.401, -7.983], [-8.004, 0.0, -6.003], [-10.005, 1.308, -6.003], [-4.002, 0.0, -6.003], [-6.003, 1.308, -6.003], [0.0, 0.0, -6.003], [-2.001, 1.308, -6.003], [-8.004, 4.406, -4.002], [-10.005, 2.857, -4.002], [-4.002, 4.406, -4.002], [-6.003, 2.857, -4.002], [0.0, 4.406, -4.002], [-2.001, 2.857, -4.002], [-8.004, 0.0, -2.001], [-10.005, 1.308, -2.001], [-4.002, 0.0, -2.001], [-6.003, 1.308, -2.001], [0.0, 0.0, -2.001], [-2.001, 1.308, -2.001], [-8.004, 4.406, 0.0], [-10.005, 2.857, 0.0], [-4.002, 4.406, 0.0], [-6.003, 2.857, 0.0], [0.0, 4.406, 0.0], [-2.001, 2.857, 0.0], [-8.004, 0.0, 2.001], [-10.005, 1.308, 2.001], [-4.002, 0.0, 2.001], [-6.003, 1.308, 2.001], [0.0, 0.0, 2.001], [-2.001, 1.308, 2.001], [-8.004, 4.406, 4.002], [-10.005, 2.857, 4.002], [-4.002, 4.406, 4.002], [-6.003, 2.857, 4.002], [0.0, 4.406, 4.002], [-2.001, 2.857, 4.002], [-8.004, 0.0, 6.003], [-10.005, 1.308, 6.003], [-4.002, 0.0, 6.003], [-6.003, 1.308, 6.003], [0.0, 0.0, 6.003], [-2.001, 1.308, 6.003], [-4.0, 4.392, 7.976], [-12.006, 4.398, 7.99], [-8.013, 4.403, 8.013], [-1.998, 2.856, 7.998], [-6.024, 2.857, 8.017], [-9.994, 2.84, 8.025], [-4.029, 5.745, 9.923], [-0.012, 5.751, 9.948], [-6.029, 1.255, 9.99], [-2.02, 1.346, 10.027], [-9.984, 1.236, 10.003], [-7.988, 5.611, 10.088], [-4.15, 4.474, 11.904], [-11.912, 4.393, 11.893], [-2.046, 2.956, 12.05], [-9.945, 2.712, 12.026], [-7.934, 4.247, 12.056], [-5.938, 2.637, 12.086], [-5.264, 5.517, 13.826], [-11.557, 5.523, 13.959], [-8.477, 1.197, 13.916], [-2.429, 1.226, 14.052], [-7.616, 4.81, 14.286], [-4.634, 1.905, 14.517], [-10.62, 1.887, 14.508], [-1.634, 4.825, 14.698], [-6.845, 2.677, 14.962], [-9.844, 4.034, 15.004], [-3.8, 4.014, 15.131], [-0.81, 2.694, 15.154], [-7.542, 5.497, 16.626], [-4.519, 1.171, 16.802], [-10.542, 1.171, 16.774], [-1.516, 5.523, 16.941], [-6.725, 1.909, 17.27], [-0.719, 1.926, 17.434], [-3.726, 4.766, 17.395], [-9.739, 4.756, 17.298], [-2.94, 2.639, 17.984], [-8.933, 2.637, 17.879], [-5.959, 4.042, 17.86], [-11.91, 4.032, 18.001], [-6.695, 1.175, 19.548], [-0.68, 1.177, 19.688], [-3.669, 5.497, 19.664], [-9.705, 5.5, 19.576], [-8.903, 1.91, 20.148], [-2.888, 1.909, 20.262], [-5.902, 4.766, 20.143], [-11.891, 4.767, 20.259], [-5.118, 2.64, 20.74], [-11.088, 2.643, 20.83], [-8.107, 4.034, 20.718], [-2.093, 4.031, 20.857], [-8.885, 1.175, 22.406], [-2.83, 1.183, 22.544], [-5.85, 5.496, 22.42], [-11.862, 5.494, 22.528], [-11.056, 1.899, 23.11], [-5.065, 1.908, 23.01], [-8.07, 4.781, 22.972], [-2.065, 4.764, 23.135]]}, "structure_relaxed_in_r2scan": {"lattice_angstrom": [[0.0, 5.714, 0.0], [-12.006, 0.0, 0.0], [-0.712, 2.849, 40.399]], "species": ["As", "As", "As", "As", "As", "As", "As", "As", "Ni", "Ni", "Ni", "Ni", "As", "As", "As", "As", "In", "P", "In", "In", "P", "P", "Ga", "P", "P", "P", "Ga", "Ga", "In", "In", "In", "P", "P", "P", "Ga", "P", "Ga", "P", "Ga", "P", "P", "In", "P", "In", "P", "In", "Ga", "P", "Ga", "P", "Ga", "P", "P", "In", "P", "In", "P", "In", "Ga", "P", "Ga", "P", "Ga", "P", "P", "In", "P", "In", "P", "In", "Ga", "P", "Ga", "P", "Ga", "P", "P", "P", "P", "In", "In", "In", "Ga", "Ga", "P", "P", "P", "Ga", "P", "P", "In", "In", "P", "In", "As", "As", "As", "As", "Ni", "Ni", "Ni", "Ni", "As", "As", "As", "As", "As", "As", "As", "As", "Ni", "Ni", "Ni", "Ni", "As", "As", "As", "As", "As", "As", "As", "As", "Ni", "Ni", "Ni", "Ni", "As", "As", "As", "As", "As", "As", "As", "As", "Ni", "Ni", "Ni", "Ni"], "cartesian_positions_angstrom": [[-6.524, 5.543, -16.937], [-9.522, 1.174, -16.776], [-3.517, 1.163, -16.809], [-0.507, 5.488, -16.64], [-7.186, 2.701, -15.161], [-4.212, 4.014, -15.095], [-10.16, 4.059, -15.0], [-1.148, 2.671, -14.987], [-6.376, 4.843, -14.711], [-9.39, 1.905, -14.52], [-3.352, 1.91, -14.533], [-0.372, 4.804, -14.29], [-5.562, 1.247, -14.041], [-11.534, 1.2, -13.924], [-8.455, 5.541, -13.958], [-2.73, 5.522, -13.824], [-2.096, 2.639, -12.086], [-0.072, 4.224, -12.048], [-10.02, 2.74, -12.048], [-5.934, 2.983, -12.041], [-8.07, 4.421, -11.892], [-3.84, 4.493, -11.888], [-0.014, 5.615, -10.102], [-10.026, 1.259, -10.015], [-5.98, 1.368, -10.014], [-1.968, 1.262, -9.983], [-7.988, 5.778, -9.944], [-3.974, 5.758, -9.908], [-10.016, 2.846, -8.027], [-1.973, 2.865, -8.016], [-6.005, 2.868, -7.988], [-11.994, 4.413, -8.02], [-8.005, 4.406, -7.996], [-3.998, 4.395, -7.973], [-8.004, 0.0, -6.003], [-10.005, 1.308, -6.003], [-4.002, 0.0, -6.003], [-6.003, 1.308, -6.003], [0.0, 0.0, -6.003], [-2.001, 1.308, -6.003], [-8.004, 4.406, -4.002], [-10.005, 2.857, -4.002], [-4.002, 4.406, -4.002], [-6.003, 2.857, -4.002], [0.0, 4.406, -4.002], [-2.001, 2.857, -4.002], [-8.004, 0.0, -2.001], [-10.005, 1.308, -2.001], [-4.002, 0.0, -2.001], [-6.003, 1.308, -2.001], [0.0, 0.0, -2.001], [-2.001, 1.308, -2.001], [-8.004, 4.406, 0.0], [-10.005, 2.857, 0.0], [-4.002, 4.406, 0.0], [-6.003, 2.857, 0.0], [0.0, 4.406, 0.0], [-2.001, 2.857, 0.0], [-8.004, 0.0, 2.001], [-10.005, 1.308, 2.001], [-4.002, 0.0, 2.001], [-6.003, 1.308, 2.001], [0.0, 0.0, 2.001], [-2.001, 1.308, 2.001], [-8.004, 4.406, 4.002], [-10.005, 2.857, 4.002], [-4.002, 4.406, 4.002], [-6.003, 2.857, 4.002], [0.0, 4.406, 4.002], [-2.001, 2.857, 4.002], [-8.004, 0.0, 6.003], [-10.005, 1.308, 6.003], [-4.002, 0.0, 6.003], [-6.003, 1.308, 6.003], [0.0, 0.0, 6.003], [-2.001, 1.308, 6.003], [-4.007, 4.393, 7.972], [-12.005, 4.403, 7.995], [-8.018, 4.41, 8.02], [-2.0, 2.865, 7.99], [-6.032, 2.862, 8.018], [-9.995, 2.842, 8.029], [-4.033, 5.753, 9.909], [-0.019, 5.772, 9.945], [-6.039, 1.256, 9.983], [-2.027, 1.363, 10.015], [-9.986, 1.252, 10.016], [-7.993, 5.607, 10.104], [-4.17, 4.487, 11.889], [-11.946, 4.411, 11.891], [-2.076, 2.975, 12.044], [-9.994, 2.731, 12.051], [-7.935, 4.213, 12.051], [-5.909, 2.628, 12.088], [-5.288, 5.511, 13.825], [-11.572, 5.529, 13.959], [-8.494, 1.19, 13.93], [-2.46, 1.237, 14.04], [-7.649, 4.794, 14.293], [-4.671, 1.9, 14.533], [-10.638, 1.894, 14.523], [-1.647, 4.832, 14.711], [-6.874, 2.661, 14.992], [-9.869, 4.048, 15.004], [-3.81, 4.003, 15.1], [-0.838, 2.691, 15.164], [-7.531, 5.48, 16.643], [-4.524, 1.153, 16.811], [-10.524, 1.165, 16.78], [-1.517, 5.534, 16.939], [-6.732, 1.903, 17.285], [-0.711, 1.925, 17.44], [-3.724, 4.753, 17.395], [-9.736, 4.76, 17.302], [-2.944, 2.625, 17.972], [-8.934, 2.635, 17.877], [-5.952, 4.031, 17.857], [-11.911, 4.039, 17.991], [-6.702, 1.163, 19.567], [-0.662, 1.169, 19.692], [-3.649, 5.498, 19.667], [-9.696, 5.5, 19.572], [-8.899, 1.907, 20.144], [-2.876, 1.906, 20.262], [-5.887, 4.763, 20.143], [-11.87, 4.764, 20.261], [-5.114, 2.641, 20.736], [-11.073, 2.643, 20.832], [-8.101, 4.026, 20.712], [-2.062, 4.02, 20.837], [-8.851, 1.183, 22.413], [-2.803, 1.176, 22.548], [-5.812, 5.484, 22.432], [-11.827, 5.492, 22.528], [-11.024, 1.904, 23.101], [-5.03, 1.898, 23.009], [-8.044, 4.782, 22.963], [-2.022, 4.76, 23.12]]}}, {"contact_face": "(101)", "contact_strains_percent": [4.0, -3.7], "area_angstrom2": 68.6, "formula": "As41Ga18In21Ni20P38", "electron_barrier_eV": 0.83, "hole_barrier_eV": 0.9, "interface_energy_J_per_m2": 0.78, "k_mesh": [6, 2, 1], "largest_force_eV_per_angstrom": 0.038, "relaxation_settled": true, "thickest_mixed_layer_angstrom": 0.1, "contact_atoms": 61, "contact_atoms_over_3.6_angstrom_from_the_semiconductors": 41, "structure_from_the_learned_potential": {"lattice_angstrom": [[0.0, 5.714, 0.0], [-12.006, 0.0, 0.0], [0.995, -1.039, 40.736]], "species": ["As", "As", "As", "As", "As", "As", "As", "As", "Ni", "Ni", "Ni", "Ni", "As", "As", "As", "As", "P", "In", "In", "P", "P", "In", "P", "P", "Ga", "Ga", "Ga", "P", "In", "In", "In", "P", "P", "P", "Ga", "P", "Ga", "P", "Ga", "P", "P", "In", "P", "In", "P", "In", "Ga", "P", "Ga", "P", "Ga", "P", "P", "In", "P", "In", "P", "In", "Ga", "P", "Ga", "P", "Ga", "P", "P", "In", "P", "In", "P", "In", "Ga", "P", "Ga", "P", "Ga", "P", "P", "P", "P", "In", "In", "In", "P", "Ga", "Ga", "Ga", "P", "P", "In", "P", "P", "In", "As", "In", "As", "As", "As", "As", "Ni", "Ni", "Ni", "Ni", "As", "As", "As", "As", "As", "As", "As", "As", "Ni", "Ni", "Ni", "Ni", "As", "As", "As", "As", "As", "As", "As", "As", "Ni", "Ni", "Ni", "Ni", "As", "As", "As", "As", "As", "As", "As", "As", "Ni", "Ni", "Ni", "Ni"], "cartesian_positions_angstrom": [[-8.634, 5.381, -17.019], [-1.28, 2.539, -17.026], [-7.244, 2.534, -16.905], [-2.68, 5.351, -16.768], [-10.259, 3.209, -15.289], [-11.593, 0.399, -15.221], [-4.23, 3.177, -15.155], [-5.642, 0.37, -15.002], [-0.449, 2.485, -14.858], [-9.459, 5.345, -14.836], [-6.514, 2.487, -14.626], [-3.401, 5.272, -14.376], [-2.538, 1.709, -14.114], [-8.724, 1.69, -14.135], [-7.421, 4.579, -14.12], [-1.086, 4.58, -14.116], [-3.971, 4.555, -12.13], [-5.84, 2.799, -12.114], [-9.925, 2.874, -12.044], [-0.09, 4.255, -11.95], [-7.869, 4.361, -11.795], [-2.198, 2.812, -11.731], [-5.943, 1.342, -10.038], [-10.023, 1.32, -10.04], [-4.023, 5.659, -10.031], [0.003, 5.7, -10.018], [-7.968, 5.832, -9.972], [-2.016, 1.208, -9.879], [-9.996, 2.859, -8.017], [-6.003, 2.869, -8.013], [-1.997, 2.874, -7.972], [-8.0, 4.434, -8.017], [-11.992, 4.405, -8.003], [-4.008, 4.4, -7.998], [-8.004, 0.0, -6.003], [-10.005, 1.308, -6.003], [-4.002, 0.0, -6.003], [-6.003, 1.308, -6.003], [0.0, 0.0, -6.003], [-2.001, 1.308, -6.003], [-8.004, 4.406, -4.002], [-10.005, 2.857, -4.002], [-4.002, 4.406, -4.002], [-6.003, 2.857, -4.002], [0.0, 4.406, -4.002], [-2.001, 2.857, -4.002], [-8.004, 0.0, -2.001], [-10.005, 1.308, -2.001], [-4.002, 0.0, -2.001], [-6.003, 1.308, -2.001], [0.0, 0.0, -2.001], [-2.001, 1.308, -2.001], [-8.004, 4.406, 0.0], [-10.005, 2.857, 0.0], [-4.002, 4.406, 0.0], [-6.003, 2.857, 0.0], [0.0, 4.406, 0.0], [-2.001, 2.857, 0.0], [-8.004, 0.0, 2.001], [-10.005, 1.308, 2.001], [-4.002, 0.0, 2.001], [-6.003, 1.308, 2.001], [0.0, 0.0, 2.001], [-2.001, 1.308, 2.001], [-8.004, 4.406, 4.002], [-10.005, 2.857, 4.002], [-4.002, 4.406, 4.002], [-6.003, 2.857, 4.002], [0.0, 4.406, 4.002], [-2.001, 2.857, 4.002], [-8.004, 0.0, 6.003], [-10.005, 1.308, 6.003], [-4.002, 0.0, 6.003], [-6.003, 1.308, 6.003], [0.0, 0.0, 6.003], [-2.001, 1.308, 6.003], [-0.011, 4.397, 7.993], [-7.981, 4.397, 8.002], [-4.027, 4.423, 8.006], [-10.006, 2.872, 7.979], [-2.017, 2.88, 8.004], [-6.001, 2.827, 8.037], [-10.024, 1.179, 9.874], [-3.957, 5.795, 9.962], [-0.058, 5.662, 10.017], [-7.996, 5.699, 10.006], [-1.979, 1.34, 10.005], [-6.012, 1.334, 10.11], [-10.162, 2.757, 11.736], [-3.815, 4.403, 11.848], [-8.163, 4.337, 11.964], [-5.96, 3.023, 12.054], [-0.097, 4.407, 12.156], [-1.994, 2.566, 12.23], [-3.427, 5.21, 14.06], [-9.095, 5.179, 14.062], [-4.746, 2.301, 14.285], [-10.532, 2.272, 14.282], [-11.393, 4.43, 14.557], [-2.511, 1.578, 14.597], [-8.433, 1.521, 14.878], [-5.442, 4.403, 14.93], [-1.685, 3.698, 15.162], [-0.273, 0.818, 15.17], [-6.282, 0.785, 15.329], [-7.623, 3.65, 15.298], [-10.679, 4.371, 16.858], [-3.228, 1.474, 16.935], [-9.28, 1.477, 17.054], [-4.622, 4.337, 17.1], [-5.446, 0.746, 17.584], [-11.492, 0.765, 17.518], [-8.47, 3.623, 17.528], [-2.438, 3.621, 17.512], [-6.262, 2.884, 18.173], [-0.247, 2.921, 18.079], [-7.654, 5.739, 18.177], [-1.66, 5.761, 18.149], [-4.648, 0.774, 19.832], [-10.684, 0.769, 19.784], [-3.244, 3.636, 19.796], [-9.264, 3.633, 19.769], [-5.452, 2.915, 20.411], [-11.468, 2.923, 20.352], [-8.466, 5.767, 20.4], [-2.457, 5.761, 20.431], [-6.245, 5.051, 21.032], [-0.262, 5.05, 21.017], [-7.663, 2.202, 20.965], [-1.66, 2.194, 20.995], [-4.66, 2.926, 22.662], [-10.667, 2.948, 22.595], [-3.246, 5.764, 22.729], [-9.272, 5.798, 22.626], [-5.434, 5.062, 23.321], [-11.478, 5.065, 23.277], [-8.456, 2.22, 23.193], [-2.482, 2.209, 23.262]]}, "structure_relaxed_in_r2scan": {"lattice_angstrom": [[0.0, 5.714, 0.0], [-12.006, 0.0, 0.0], [1.005, -1.039, 40.756]], "species": ["As", "As", "As", "As", "As", "As", "As", "As", "Ni", "Ni", "Ni", "Ni", "As", "As", "As", "As", "P", "In", "In", "P", "P", "In", "P", "P", "Ga", "Ga", "Ga", "P", "In", "In", "In", "P", "P", "P", "Ga", "P", "Ga", "P", "Ga", "P", "P", "In", "P", "In", "P", "In", "Ga", "P", "Ga", "P", "Ga", "P", "P", "In", "P", "In", "P", "In", "Ga", "P", "Ga", "P", "Ga", "P", "P", "In", "P", "In", "P", "In", "Ga", "P", "Ga", "P", "Ga", "P", "P", "P", "P", "In", "In", "In", "P", "Ga", "Ga", "Ga", "P", "P", "In", "P", "P", "In", "As", "In", "As", "As", "As", "As", "Ni", "Ni", "Ni", "Ni", "As", "As", "As", "As", "As", "As", "As", "As", "Ni", "Ni", "Ni", "Ni", "As", "As", "As", "As", "As", "As", "As", "As", "Ni", "Ni", "Ni", "Ni", "As", "As", "As", "As", "As", "As", "As", "As", "Ni", "Ni", "Ni", "Ni"], "cartesian_positions_angstrom": [[-8.632, 5.388, -17.024], [-1.292, 2.565, -17.023], [-7.242, 2.53, -16.914], [-2.677, 5.345, -16.769], [-10.254, 3.206, -15.274], [-11.586, 0.4, -15.195], [-4.232, 3.182, -15.172], [-5.646, 0.353, -15.032], [-0.459, 2.482, -14.882], [-9.439, 5.347, -14.848], [-6.5, 2.488, -14.642], [-3.405, 5.267, -14.383], [-2.549, 1.714, -14.121], [-8.704, 1.691, -14.149], [-7.395, 4.576, -14.113], [-1.078, 4.577, -14.126], [-3.989, 4.569, -12.112], [-5.834, 2.771, -12.141], [-9.93, 2.875, -12.04], [-0.098, 4.256, -11.946], [-7.857, 4.34, -11.783], [-2.214, 2.824, -11.726], [-5.947, 1.335, -10.038], [-10.025, 1.32, -10.035], [-4.031, 5.647, -10.012], [-0.004, 5.704, -10.017], [-7.975, 5.824, -9.971], [-2.027, 1.209, -9.88], [-10.0, 2.863, -8.014], [-6.008, 2.863, -8.019], [-1.994, 2.87, -7.973], [-8.002, 4.432, -8.014], [-11.996, 4.409, -8.006], [-4.009, 4.388, -7.988], [-8.004, 0.0, -6.003], [-10.005, 1.308, -6.003], [-4.002, 0.0, -6.003], [-6.003, 1.308, -6.003], [0.0, 0.0, -6.003], [-2.001, 1.308, -6.003], [-8.004, 4.406, -4.002], [-10.005, 2.857, -4.002], [-4.002, 4.406, -4.002], [-6.003, 2.857, -4.002], [0.0, 4.406, -4.002], [-2.001, 2.857, -4.002], [-8.004, 0.0, -2.001], [-10.005, 1.308, -2.001], [-4.002, 0.0, -2.001], [-6.003, 1.308, -2.001], [0.0, 0.0, -2.001], [-2.001, 1.308, -2.001], [-8.004, 4.406, 0.0], [-10.005, 2.857, 0.0], [-4.002, 4.406, 0.0], [-6.003, 2.857, 0.0], [0.0, 4.406, 0.0], [-2.001, 2.857, 0.0], [-8.004, 0.0, 2.001], [-10.005, 1.308, 2.001], [-4.002, 0.0, 2.001], [-6.003, 1.308, 2.001], [0.0, 0.0, 2.001], [-2.001, 1.308, 2.001], [-8.004, 4.406, 4.002], [-10.005, 2.857, 4.002], [-4.002, 4.406, 4.002], [-6.003, 2.857, 4.002], [0.0, 4.406, 4.002], [-2.001, 2.857, 4.002], [-8.004, 0.0, 6.003], [-10.005, 1.308, 6.003], [-4.002, 0.0, 6.003], [-6.003, 1.308, 6.003], [0.0, 0.0, 6.003], [-2.001, 1.308, 6.003], [-0.012, 4.394, 7.983], [-7.988, 4.395, 8.008], [-4.031, 4.419, 8.001], [-10.01, 2.865, 7.986], [-2.018, 2.886, 7.998], [-6.008, 2.826, 8.039], [-10.039, 1.175, 9.88], [-3.954, 5.795, 9.948], [-0.081, 5.656, 10.002], [-8.002, 5.703, 10.007], [-1.987, 1.349, 9.992], [-6.01, 1.331, 10.11], [-10.154, 2.79, 11.719], [-3.828, 4.411, 11.845], [-8.156, 4.354, 11.972], [-5.965, 3.028, 12.056], [-0.102, 4.418, 12.146], [-1.993, 2.56, 12.229], [-3.392, 5.223, 14.042], [-9.103, 5.177, 14.082], [-4.729, 2.286, 14.314], [-10.538, 2.262, 14.278], [-11.389, 4.431, 14.574], [-2.491, 1.588, 14.622], [-8.444, 1.512, 14.901], [-5.418, 4.394, 14.912], [-1.661, 3.72, 15.162], [-0.256, 0.828, 15.191], [-6.287, 0.771, 15.284], [-7.622, 3.638, 15.28], [-10.658, 4.384, 16.852], [-3.22, 1.463, 16.944], [-9.282, 1.451, 17.055], [-4.619, 4.322, 17.07], [-5.444, 0.727, 17.584], [-11.49, 0.768, 17.557], [-8.458, 3.612, 17.514], [-2.433, 3.624, 17.503], [-6.259, 2.871, 18.147], [-0.236, 2.944, 18.079], [-7.658, 5.726, 18.18], [-1.649, 5.763, 18.171], [-4.647, 0.758, 19.845], [-10.693, 0.758, 19.815], [-3.249, 3.637, 19.778], [-9.274, 3.644, 19.755], [-5.453, 2.897, 20.391], [-11.469, 2.938, 20.358], [-8.463, 5.769, 20.417], [-2.454, 5.764, 20.448], [-6.247, 5.035, 21.037], [-0.27, 5.049, 21.058], [-7.668, 2.202, 20.963], [-1.666, 2.216, 20.984], [-4.661, 2.915, 22.647], [-10.662, 2.957, 22.613], [-3.24, 5.75, 22.745], [-9.268, 5.808, 22.654], [-5.428, 5.049, 23.315], [-11.466, 5.078, 23.311], [-8.452, 2.233, 23.205], [-2.48, 2.212, 23.246]]}}, {"contact_face": "(011)", "contact_strains_percent": [3.8, 2.6], "area_angstrom2": 68.6, "formula": "As37Ga18In21Ni16P38", "electron_barrier_eV": 0.6, "hole_barrier_eV": 1.14, "interface_energy_J_per_m2": 0.82, "k_mesh": [4, 4, 1], "largest_force_eV_per_angstrom": 0.044, "relaxation_settled": true, "thickest_mixed_layer_angstrom": 0.1, "contact_atoms": 53, "contact_atoms_over_3.6_angstrom_from_the_semiconductors": 40, "structure_from_the_learned_potential": {"lattice_angstrom": [[4.002, 5.714, 0.0], [-8.004, 5.714, 0.0], [0.704, -0.289, 39.949]], "species": ["As", "As", "As", "As", "Ni", "Ni", "Ni", "Ni", "As", "As", "As", "As", "As", "As", "In", "P", "As", "In", "In", "P", "P", "P", "Ga", "Ga", "P", "Ga", "In", "In", "In", "P", "P", "P", "Ga", "P", "Ga", "P", "Ga", "P", "P", "In", "P", "In", "P", "In", "Ga", "P", "Ga", "P", "Ga", "P", "P", "In", "P", "In", "P", "In", "Ga", "P", "Ga", "P", "Ga", "P", "P", "In", "P", "In", "P", "In", "Ga", "P", "Ga", "P", "Ga", "P", "P", "P", "P", "In", "In", "In", "Ga", "P", "Ga", "Ga", "P", "P", "P", "In", "P", "In", "P", "In", "As", "As", "As", "As", "As", "As", "Ni", "Ni", "Ni", "Ni", "As", "As", "As", "As", "As", "As", "As", "As", "Ni", "Ni", "Ni", "Ni", "As", "As", "As", "As", "As", "As", "As", "As", "Ni", "Ni", "Ni", "Ni", "As", "As", "As", "As"], "cartesian_positions_angstrom": [[-0.809, 3.157, -16.749], [0.891, 6.221, -16.731], [-4.785, 5.971, -16.592], [-3.134, 9.092, -16.542], [-2.821, 6.864, -15.667], [-6.918, 5.56, -15.642], [-2.852, 2.614, -15.568], [1.072, 4.115, -15.52], [1.039, 1.927, -14.49], [-0.921, 7.51, -14.476], [-2.789, 4.812, -14.491], [3.154, 5.019, -14.397], [-1.369, 1.659, -13.98], [-0.377, 5.138, -13.907], [-1.937, 8.608, -12.282], [-4.111, 9.978, -12.155], [-3.916, 4.58, -12.155], [-6.079, 8.363, -12.084], [-2.026, 2.85, -11.717], [0.018, 4.359, -11.74], [-1.966, 7.178, -10.108], [-6.031, 6.92, -10.033], [-4.02, 11.294, -10.057], [-3.914, 5.82, -10.001], [2.027, 6.933, -9.872], [-0.039, 5.803, -9.895], [-6.026, 8.532, -8.038], [-1.974, 8.602, -8.003], [-1.991, 2.876, -7.953], [-3.971, 4.446, -8.034], [-4.016, 10.076, -8.01], [-0.003, 4.409, -7.981], [-4.002, 5.714, -6.003], [-2.001, 7.021, -6.003], [4.002, 5.714, -6.003], [-6.003, 7.021, -6.003], [0.0, 5.714, -6.003], [2.001, 7.021, -6.003], [-4.002, 4.406, -4.002], [-2.001, 8.57, -4.002], [-4.002, 10.119, -4.002], [2.001, 2.857, -4.002], [0.0, 4.406, -4.002], [-2.001, 2.857, -4.002], [-4.002, 5.714, -2.001], [-2.001, 7.021, -2.001], [4.002, 5.714, -2.001], [-6.003, 7.021, -2.001], [0.0, 5.714, -2.001], [2.001, 7.021, -2.001], [-4.002, 4.406, 0.0], [-2.001, 8.57, 0.0], [-4.002, 10.119, 0.0], [2.001, 2.857, 0.0], [0.0, 4.406, 0.0], [-2.001, 2.857, 0.0], [-4.002, 5.714, 2.001], [-2.001, 7.021, 2.001], [4.002, 5.714, 2.001], [-6.003, 7.021, 2.001], [0.0, 5.714, 2.001], [2.001, 7.021, 2.001], [-4.002, 4.406, 4.002], [-2.001, 8.57, 4.002], [-4.002, 10.119, 4.002], [2.001, 2.857, 4.002], [0.0, 4.406, 4.002], [-2.001, 2.857, 4.002], [-4.002, 5.714, 6.003], [-2.001, 7.021, 6.003], [4.002, 5.714, 6.003], [-6.003, 7.021, 6.003], [0.0, 5.714, 6.003], [2.001, 7.021, 6.003], [-4.009, 10.115, 7.972], [-4.023, 4.359, 8.003], [0.017, 4.45, 8.046], [-6.008, 8.598, 7.941], [-1.984, 2.882, 8.008], [-2.027, 8.523, 8.045], [-4.064, 11.526, 9.869], [-5.995, 6.929, 9.849], [-4.031, 5.582, 10.044], [0.069, 5.792, 10.052], [-2.039, 6.914, 10.05], [2.013, 7.172, 10.114], [-4.015, 10.088, 11.712], [-6.054, 8.578, 11.67], [0.11, 4.528, 12.088], [-2.109, 8.387, 12.08], [-4.108, 4.254, 12.124], [-1.899, 2.936, 12.258], [-4.46, 10.869, 13.864], [-5.46, 7.387, 13.937], [-4.86, 5.02, 14.344], [1.076, 4.886, 14.369], [-0.926, 1.795, 14.452], [-3.101, 7.721, 14.471], [-2.991, 9.886, 15.486], [1.085, 2.673, 15.511], [1.102, 6.937, 15.579], [-2.97, 5.633, 15.59], [-2.686, 3.427, 16.48], [-1.035, 6.539, 16.522], [-6.698, 6.244, 16.665], [-5.069, 9.37, 16.688], [-1.906, 8.749, 17.342], [2.093, 5.86, 17.432], [-4.349, 6.184, 17.438], [-0.341, 3.334, 17.347], [-0.041, 1.168, 18.49], [-4.037, 4.037, 18.436], [-4.02, 8.292, 18.504], [-0.03, 5.458, 18.44], [-3.712, 10.414, 19.56], [0.227, 7.583, 19.538], [-6.149, 7.847, 19.587], [-2.156, 5.018, 19.525], [-2.994, 7.206, 20.364], [1.021, 4.359, 20.301], [-5.37, 4.636, 20.35], [-1.418, 1.799, 20.316], [2.914, 5.333, 21.38], [-1.108, 8.182, 21.451], [-5.118, 6.763, 21.463], [-1.117, 3.923, 21.36], [-4.799, 8.896, 22.569], [-0.775, 6.007, 22.438], [-7.249, 6.345, 22.463], [-3.226, 3.47, 22.532]]}, "structure_relaxed_in_r2scan": {"lattice_angstrom": [[4.002, 5.714, 0.0], [-8.004, 5.714, 0.0], [0.694, -0.317, 39.966]], "species": ["As", "As", "As", "As", "Ni", "Ni", "Ni", "Ni", "As", "As", "As", "As", "As", "As", "In", "P", "As", "In", "In", "P", "P", "P", "Ga", "Ga", "P", "Ga", "In", "In", "In", "P", "P", "P", "Ga", "P", "Ga", "P", "Ga", "P", "P", "In", "P", "In", "P", "In", "Ga", "P", "Ga", "P", "Ga", "P", "P", "In", "P", "In", "P", "In", "Ga", "P", "Ga", "P", "Ga", "P", "P", "In", "P", "In", "P", "In", "Ga", "P", "Ga", "P", "Ga", "P", "P", "P", "P", "In", "In", "In", "Ga", "P", "Ga", "Ga", "P", "P", "P", "In", "P", "In", "P", "In", "As", "As", "As", "As", "As", "As", "Ni", "Ni", "Ni", "Ni", "As", "As", "As", "As", "As", "As", "As", "As", "Ni", "Ni", "Ni", "Ni", "As", "As", "As", "As", "As", "As", "As", "As", "Ni", "Ni", "Ni", "Ni", "As", "As", "As", "As"], "cartesian_positions_angstrom": [[-0.823, 3.192, -16.777], [0.896, 6.219, -16.743], [-4.77, 5.958, -16.625], [-3.153, 9.104, -16.567], [-2.809, 6.874, -15.721], [-6.932, 5.596, -15.707], [-2.854, 2.619, -15.604], [1.067, 4.134, -15.556], [1.041, 1.952, -14.52], [-0.938, 7.534, -14.484], [-2.808, 4.817, -14.551], [3.151, 5.022, -14.444], [-1.38, 1.67, -14.017], [-0.392, 5.148, -13.946], [-1.918, 8.604, -12.237], [-4.091, 9.988, -12.147], [-3.904, 4.568, -12.128], [-6.076, 8.39, -12.101], [-2.021, 2.837, -11.73], [0.011, 4.376, -11.764], [-1.98, 7.151, -10.083], [-6.042, 6.922, -10.044], [-4.014, 11.271, -10.06], [-3.93, 5.786, -9.989], [2.031, 6.922, -9.873], [-0.044, 5.795, -9.9], [-6.028, 8.524, -8.056], [-1.979, 8.595, -8.01], [-1.995, 2.87, -7.969], [-3.977, 4.439, -8.009], [-4.018, 10.073, -7.994], [-0.002, 4.406, -7.976], [-4.002, 5.714, -6.003], [-2.001, 7.021, -6.003], [4.002, 5.714, -6.003], [-6.003, 7.021, -6.003], [0.0, 5.714, -6.003], [2.001, 7.021, -6.003], [-4.002, 4.406, -4.002], [-2.001, 8.57, -4.002], [-4.002, 10.119, -4.002], [2.001, 2.857, -4.002], [0.0, 4.406, -4.002], [-2.001, 2.857, -4.002], [-4.002, 5.714, -2.001], [-2.001, 7.021, -2.001], [4.002, 5.714, -2.001], [-6.003, 7.021, -2.001], [0.0, 5.714, -2.001], [2.001, 7.021, -2.001], [-4.002, 4.406, 0.0], [-2.001, 8.57, 0.0], [-4.002, 10.119, 0.0], [2.001, 2.857, 0.0], [0.0, 4.406, 0.0], [-2.001, 2.857, 0.0], [-4.002, 5.714, 2.001], [-2.001, 7.021, 2.001], [4.002, 5.714, 2.001], [-6.003, 7.021, 2.001], [0.0, 5.714, 2.001], [2.001, 7.021, 2.001], [-4.002, 4.406, 4.002], [-2.001, 8.57, 4.002], [-4.002, 10.119, 4.002], [2.001, 2.857, 4.002], [0.0, 4.406, 4.002], [-2.001, 2.857, 4.002], [-4.002, 5.714, 6.003], [-2.001, 7.021, 6.003], [4.002, 5.714, 6.003], [-6.003, 7.021, 6.003], [0.0, 5.714, 6.003], [2.001, 7.021, 6.003], [-4.006, 10.116, 7.966], [-4.02, 4.364, 7.994], [0.018, 4.455, 8.039], [-6.009, 8.596, 7.953], [-1.982, 2.882, 8.014], [-2.022, 8.521, 8.057], [-4.064, 11.52, 9.873], [-5.989, 6.922, 9.842], [-4.019, 5.576, 10.045], [0.078, 5.786, 10.056], [-2.035, 6.921, 10.051], [2.02, 7.175, 10.106], [-4.02, 10.094, 11.712], [-6.044, 8.558, 11.682], [0.139, 4.532, 12.088], [-2.096, 8.414, 12.088], [-4.095, 4.278, 12.109], [-1.882, 2.959, 12.249], [-4.454, 10.88, 13.882], [-5.442, 7.401, 13.969], [-4.852, 5.028, 14.365], [1.067, 4.889, 14.391], [-0.927, 1.814, 14.462], [-3.062, 7.738, 14.484], [-2.997, 9.898, 15.514], [1.092, 2.666, 15.538], [1.12, 6.941, 15.616], [-2.965, 5.646, 15.611], [-2.684, 3.448, 16.493], [-1.032, 6.558, 16.52], [-6.699, 6.259, 16.681], [-5.064, 9.384, 16.707], [-1.93, 8.758, 17.347], [2.1, 5.856, 17.449], [-4.346, 6.189, 17.43], [-0.329, 3.324, 17.355], [-0.046, 1.154, 18.501], [-4.041, 4.029, 18.445], [-4.041, 8.286, 18.524], [-0.044, 5.453, 18.448], [-3.716, 10.415, 19.563], [0.214, 7.575, 19.545], [-6.152, 7.84, 19.584], [-2.175, 5.022, 19.526], [-3.004, 7.194, 20.362], [1.008, 4.344, 20.299], [-5.376, 4.619, 20.352], [-1.433, 1.775, 20.306], [2.889, 5.336, 21.365], [-1.117, 8.161, 21.456], [-5.128, 6.746, 21.46], [-1.116, 3.907, 21.323], [-4.827, 8.9, 22.553], [-0.787, 5.976, 22.44], [-7.276, 6.344, 22.454], [-3.21, 3.436, 22.514]]}}, {"contact_face": "(010)", "contact_strains_percent": [3.6, -2.1], "area_angstrom2": 68.6, "formula": "As48Ga18In21Ni24P39", "electron_barrier_eV": 0.81, "hole_barrier_eV": 0.93, "interface_energy_J_per_m2": 1.04, "k_mesh": [4, 4, 1], "largest_force_eV_per_angstrom": 0.042, "relaxation_settled": true, "thickest_mixed_layer_angstrom": 0.0, "contact_atoms": 72, "contact_atoms_over_3.6_angstrom_from_the_semiconductors": 54, "structure_from_the_learned_potential": {"lattice_angstrom": [[4.002, 5.714, 0.0], [-8.004, 5.714, 0.0], [0.974, 2.84, 43.9]], "species": ["As", "As", "As", "As", "As", "As", "As", "As", "Ni", "Ni", "Ni", "Ni", "As", "As", "As", "As", "P", "In", "In", "P", "P", "In", "Ga", "P", "P", "P", "Ga", "Ga", "In", "In", "In", "P", "P", "P", "Ga", "P", "Ga", "P", "Ga", "P", "P", "In", "P", "In", "P", "In", "Ga", "P", "Ga", "P", "Ga", "P", "P", "In", "P", "In", "P", "In", "Ga", "P", "Ga", "P", "Ga", "P", "P", "In", "P", "In", "P", "In", "Ga", "P", "Ga", "P", "Ga", "P", "P", "P", "P", "In", "In", "In", "Ga", "Ga", "P", "P", "P", "Ga", "In", "P", "P", "In", "In", "P", "As", "As", "As", "As", "Ni", "Ni", "Ni", "Ni", "As", "As", "As", "As", "As", "As", "As", "As", "Ni", "Ni", "Ni", "Ni", "As", "As", "As", "As", "As", "As", "As", "As", "Ni", "Ni", "Ni", "Ni", "As", "As", "As", "As", "As", "As", "As", "As", "Ni", "Ni", "Ni", "Ni", "As", "As", "As", "As", "As", "As", "As", "As", "Ni", "Ni", "Ni", "Ni"], "cartesian_positions_angstrom": [[-3.37, 5.861, -16.989], [-1.374, 8.732, -16.971], [0.662, 2.981, -16.875], [2.676, 5.822, -16.803], [-0.37, 5.897, -15.496], [-2.305, 2.965, -15.471], [-4.328, 8.653, -15.35], [-6.372, 5.886, -15.288], [-2.489, 5.254, -14.952], [-0.528, 8.132, -14.934], [1.417, 2.442, -14.701], [3.45, 5.213, -14.526], [-2.582, 7.393, -14.12], [-4.501, 4.607, -14.129], [-0.736, 1.776, -14.01], [1.139, 4.701, -14.02], [-4.084, 10.206, -12.206], [-5.897, 8.351, -12.13], [-1.879, 2.969, -11.965], [0.201, 4.433, -11.84], [-4.082, 4.238, -11.838], [-2.219, 8.569, -11.803], [-4.043, 11.389, -10.128], [-6.007, 6.95, -10.041], [2.068, 7.111, -9.987], [-2.026, 6.946, -9.928], [0.089, 5.835, -9.963], [-4.027, 5.674, -9.932], [-5.995, 8.553, -8.044], [-2.038, 8.576, -7.982], [-1.958, 2.899, -7.968], [-4.016, 10.139, -8.054], [0.04, 4.441, -8.01], [-4.012, 4.369, -7.961], [-4.002, 5.714, -6.003], [-2.001, 7.021, -6.003], [4.002, 5.714, -6.003], [-6.003, 7.021, -6.003], [0.0, 5.714, -6.003], [2.001, 7.021, -6.003], [-4.002, 4.406, -4.002], [-2.001, 8.57, -4.002], [-4.002, 10.119, -4.002], [2.001, 2.857, -4.002], [0.0, 4.406, -4.002], [-2.001, 2.857, -4.002], [-4.002, 5.714, -2.001], [-2.001, 7.021, -2.001], [4.002, 5.714, -2.001], [-6.003, 7.021, -2.001], [0.0, 5.714, -2.001], [2.001, 7.021, -2.001], [-4.002, 4.406, 0.0], [-2.001, 8.57, 0.0], [-4.002, 10.119, 0.0], [2.001, 2.857, 0.0], [0.0, 4.406, 0.0], [-2.001, 2.857, 0.0], [-4.002, 5.714, 2.001], [-2.001, 7.021, 2.001], [4.002, 5.714, 2.001], [-6.003, 7.021, 2.001], [0.0, 5.714, 2.001], [2.001, 7.021, 2.001], [-4.002, 4.406, 4.002], [-2.001, 8.57, 4.002], [-4.002, 10.119, 4.002], [2.001, 2.857, 4.002], [0.0, 4.406, 4.002], [-2.001, 2.857, 4.002], [-4.002, 5.714, 6.003], [-2.001, 7.021, 6.003], [4.002, 5.714, 6.003], [-6.003, 7.021, 6.003], [0.0, 5.714, 6.003], [2.001, 7.021, 6.003], [-4.021, 10.078, 7.959], [-3.97, 4.436, 8.006], [-0.024, 4.422, 8.053], [-1.967, 8.608, 7.97], [-6.048, 8.572, 7.984], [-2.002, 2.836, 8.045], [-4.041, 11.382, 9.931], [-3.93, 5.827, 9.961], [-6.043, 6.94, 9.929], [-1.951, 7.101, 9.985], [1.982, 6.941, 10.04], [-0.056, 5.67, 10.128], [1.765, 2.848, 11.804], [-3.824, 4.425, 11.839], [-4.101, 9.944, 11.838], [-1.901, 8.668, 11.965], [-1.916, 2.631, 12.126], [-0.102, 4.483, 12.206], [-2.884, 4.688, 14.016], [-0.755, 7.475, 14.004], [-4.521, 10.31, 14.13], [-6.602, 7.381, 14.116], [-0.572, 5.197, 14.521], [-2.603, 2.431, 14.695], [-4.548, 8.121, 14.934], [-6.51, 5.242, 14.951], [1.61, 5.874, 15.285], [-0.346, 2.924, 15.346], [-2.324, 8.665, 15.466], [-4.392, 5.887, 15.495], [-1.347, 5.81, 16.799], [-3.358, 2.968, 16.871], [-5.397, 8.718, 16.968], [-7.393, 5.848, 16.986], [-1.545, 8.09, 17.627], [2.402, 5.281, 17.587], [-3.547, 5.252, 17.613], [0.408, 2.413, 17.624], [-3.747, 7.532, 18.384], [0.215, 4.688, 18.317], [-5.748, 4.657, 18.389], [-1.786, 1.836, 18.351], [-0.766, 7.53, 19.767], [-4.781, 10.398, 19.75], [-2.768, 4.677, 19.76], [-6.781, 7.541, 19.767], [-0.572, 5.254, 20.492], [-4.575, 8.113, 20.512], [-2.573, 2.398, 20.508], [-6.575, 5.254, 20.513], [-2.376, 8.688, 21.246], [1.624, 5.832, 21.239], [-4.375, 5.834, 21.244], [-0.375, 2.978, 21.251], [-1.372, 5.829, 22.643], [-5.382, 8.692, 22.656], [-3.372, 2.975, 22.652], [-7.382, 5.838, 22.651], [-1.572, 8.108, 23.384], [2.425, 5.256, 23.387], [-3.573, 5.255, 23.385], [0.425, 2.4, 23.404], [-3.782, 7.542, 24.145], [0.233, 4.673, 24.127], [-5.783, 4.684, 24.131], [-1.769, 1.82, 24.138], [-0.75, 7.51, 25.507], [-4.793, 10.404, 25.545], [-2.751, 4.671, 25.513], [-6.794, 7.542, 25.579], [-0.55, 5.229, 26.268], [-4.606, 8.135, 26.308], [-2.551, 2.39, 26.284], [-6.6, 5.267, 26.273]]}, "structure_relaxed_in_r2scan": {"lattice_angstrom": [[4.002, 5.714, 0.0], [-8.004, 5.714, 0.0], [0.959, 2.857, 43.875]], "species": ["As", "As", "As", "As", "As", "As", "As", "As", "Ni", "Ni", "Ni", "Ni", "As", "As", "As", "As", "P", "In", "In", "P", "P", "In", "Ga", "P", "P", "P", "Ga", "Ga", "In", "In", "In", "P", "P", "P", "Ga", "P", "Ga", "P", "Ga", "P", "P", "In", "P", "In", "P", "In", "Ga", "P", "Ga", "P", "Ga", "P", "P", "In", "P", "In", "P", "In", "Ga", "P", "Ga", "P", "Ga", "P", "P", "In", "P", "In", "P", "In", "Ga", "P", "Ga", "P", "Ga", "P", "P", "P", "P", "In", "In", "In", "Ga", "Ga", "P", "P", "P", "Ga", "In", "P", "P", "In", "In", "P", "As", "As", "As", "As", "Ni", "Ni", "Ni", "Ni", "As", "As", "As", "As", "As", "As", "As", "As", "Ni", "Ni", "Ni", "Ni", "As", "As", "As", "As", "As", "As", "As", "As", "Ni", "Ni", "Ni", "Ni", "As", "As", "As", "As", "As", "As", "As", "As", "Ni", "Ni", "Ni", "Ni", "As", "As", "As", "As", "As", "As", "As", "As", "Ni", "Ni", "Ni", "Ni"], "cartesian_positions_angstrom": [[-3.343, 5.833, -16.983], [-1.366, 8.7, -16.951], [0.677, 2.959, -16.874], [2.694, 5.808, -16.791], [-0.368, 5.876, -15.537], [-2.308, 2.945, -15.513], [-4.322, 8.642, -15.349], [-6.358, 5.875, -15.267], [-2.481, 5.23, -14.958], [-0.509, 8.102, -14.93], [1.413, 2.445, -14.708], [3.445, 5.211, -14.521], [-2.564, 7.371, -14.1], [-4.496, 4.589, -14.116], [-0.735, 1.78, -14.025], [1.12, 4.7, -14.015], [-4.101, 10.224, -12.224], [-5.904, 8.33, -12.169], [-1.848, 2.967, -11.953], [0.212, 4.436, -11.825], [-4.073, 4.225, -11.839], [-2.222, 8.587, -11.815], [-4.054, 11.39, -10.13], [-6.017, 6.952, -10.049], [2.054, 7.114, -9.975], [-2.042, 6.967, -9.931], [0.07, 5.844, -9.963], [-4.032, 5.682, -9.937], [-6.005, 8.55, -8.054], [-2.04, 8.578, -7.983], [-1.963, 2.902, -7.964], [-4.024, 10.137, -8.056], [0.034, 4.447, -8.011], [-4.015, 4.375, -7.965], [-4.002, 5.714, -6.003], [-2.001, 7.021, -6.003], [4.002, 5.714, -6.003], [-6.003, 7.021, -6.003], [0.0, 5.714, -6.003], [2.001, 7.021, -6.003], [-4.002, 4.406, -4.002], [-2.001, 8.57, -4.002], [-4.002, 10.119, -4.002], [2.001, 2.857, -4.002], [0.0, 4.406, -4.002], [-2.001, 2.857, -4.002], [-4.002, 5.714, -2.001], [-2.001, 7.021, -2.001], [4.002, 5.714, -2.001], [-6.003, 7.021, -2.001], [0.0, 5.714, -2.001], [2.001, 7.021, -2.001], [-4.002, 4.406, 0.0], [-2.001, 8.57, 0.0], [-4.002, 10.119, 0.0], [2.001, 2.857, 0.0], [0.0, 4.406, 0.0], [-2.001, 2.857, 0.0], [-4.002, 5.714, 2.001], [-2.001, 7.021, 2.001], [4.002, 5.714, 2.001], [-6.003, 7.021, 2.001], [0.0, 5.714, 2.001], [2.001, 7.021, 2.001], [-4.002, 4.406, 4.002], [-2.001, 8.57, 4.002], [-4.002, 10.119, 4.002], [2.001, 2.857, 4.002], [0.0, 4.406, 4.002], [-2.001, 2.857, 4.002], [-4.002, 5.714, 6.003], [-2.001, 7.021, 6.003], [4.002, 5.714, 6.003], [-6.003, 7.021, 6.003], [0.0, 5.714, 6.003], [2.001, 7.021, 6.003], [-4.022, 10.087, 7.965], [-3.976, 4.445, 8.01], [-0.028, 4.422, 8.056], [-1.971, 8.614, 7.965], [-6.05, 8.576, 7.985], [-2.01, 2.834, 8.056], [-4.045, 11.391, 9.939], [-3.945, 5.841, 9.963], [-6.057, 6.963, 9.932], [-1.962, 7.11, 9.976], [1.973, 6.947, 10.051], [-0.066, 5.671, 10.132], [1.761, 2.867, 11.818], [-3.81, 4.431, 11.826], [-4.092, 9.935, 11.842], [-1.868, 8.676, 11.954], [-1.922, 2.612, 12.172], [-0.119, 4.504, 12.226], [-2.909, 4.697, 14.018], [-0.765, 7.49, 14.031], [-4.523, 10.299, 14.12], [-6.593, 7.362, 14.102], [-0.586, 5.206, 14.524], [-2.618, 2.442, 14.712], [-4.54, 8.096, 14.933], [-6.511, 5.223, 14.964], [1.615, 5.871, 15.274], [-0.35, 2.922, 15.352], [-2.339, 8.652, 15.519], [-4.398, 5.869, 15.541], [-1.339, 5.805, 16.798], [-3.357, 2.956, 16.881], [-5.399, 8.694, 16.953], [-7.376, 5.827, 16.987], [-1.541, 8.076, 17.643], [2.42, 5.26, 17.592], [-3.526, 5.236, 17.626], [0.416, 2.391, 17.631], [-3.755, 7.525, 18.388], [0.224, 4.672, 18.326], [-5.736, 4.641, 18.41], [-1.783, 1.816, 18.364], [-0.763, 7.528, 19.761], [-4.776, 10.394, 19.738], [-2.762, 4.668, 19.754], [-6.787, 7.537, 19.761], [-0.567, 5.251, 20.487], [-4.574, 8.11, 20.509], [-2.57, 2.394, 20.507], [-6.57, 5.248, 20.517], [-2.371, 8.684, 21.252], [1.633, 5.828, 21.243], [-4.368, 5.83, 21.25], [-0.372, 2.978, 21.262], [-1.371, 5.826, 22.619], [-5.373, 8.685, 22.642], [-3.367, 2.973, 22.631], [-7.376, 5.837, 22.633], [-1.57, 8.103, 23.366], [2.427, 5.252, 23.374], [-3.572, 5.253, 23.376], [0.43, 2.399, 23.396], [-3.774, 7.537, 24.144], [0.232, 4.674, 24.119], [-5.786, 4.68, 24.126], [-1.767, 1.812, 24.131], [-0.739, 7.501, 25.471], [-4.793, 10.389, 25.517], [-2.76, 4.671, 25.495], [-6.787, 7.534, 25.558], [-0.548, 5.222, 26.239], [-4.59, 8.121, 26.286], [-2.535, 2.384, 26.257], [-6.596, 5.252, 26.25]]}}], "notes_on_the_results": {"notes": ["the search could add or remove atoms at the chemical potentials given, as if from a reservoir, and the interface energy includes what that gained; had the two crystals been their only source, with pure elements left over or the alloy's proportions shifted, the same cells would give 0.90 J/m², or less if those elements reacted in turn"]}, "run_times": ["structure search with the learned potential PET-MAD, 5 runs (130 to 185 atoms): 709 to 989 s each on 16 vCPUs (AMD EPYC).", "r²SCAN relaxation in our DFT code, 4 runs (130 to 150 atoms): 121 to 240 s each on 16 vCPUs (AMD EPYC, Intel Xeon).", "r²SCAN single point in our DFT code (138 atoms): 609 s on 16 vCPUs (AMD EPYC).", "r²SCAN single point in our DFT code, 2 runs (130 to 138 atoms): 187 to 222 s each on 16 vCPUs (AMD EPYC, Intel Xeon).", "r²SCAN single point in our DFT code (150 atoms): 214 s on 60 vCPUs (AMD EPYC)."]}